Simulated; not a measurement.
{"formula": "Rb4Cu2BiAs", "space_group": "Amm2", "property": "effective masses", "method": {"name": "r²SCAN+rVV10 without spin–orbit coupling or phonons, as the bare bands' conductivity masses, averaged over each edge's carriers at 300 K", "program": "The DFT code and BoltzTraP2 26.3.1", "known_error": "Without spin–orbit coupling, masses in compounds of Tl, Pb, Bi, Po or At can be far off, and in our tests on two lead chalcogenides were about four times the measured ones or more."}, "notes": ["A carrier's mass is the harmonic mean over directions.", "The distance to the next band is the least at one k-point, among the states within 0.1 eV of the edge.", "Spin–orbit coupling on its heavy atoms can change the masses markedly.", "Coordinates of k are in the reciprocal axes of the conventional cell."], "caution": "The crystal's structure or ground state is in some doubt; see the notes after the results.", "structure": {"cell": {"a": 6.43, "b": 10.833, "c": 7.703}, "sites": [["Rb", "4d", 0, 0.1584, 0], ["Rb", "4e", 0.5, 0.1735, 0.3245], ["Cu", "4c", 0.2945, 0, 0.6879], ["Bi", "2a", 0, 0, 0.4577], ["As", "2b", 0.5, 0, 0.9325]], "relaxed_in": "r²SCAN+rVV10", "starting_structure": "a calculated one from the Open Quantum Materials Database"}, "values": {"electron_mass_mₑ": 0.29, "electron_masses_by_direction_mₑ": {"along a": 0.25, "along c": 0.28, "along b": 0.37}, "electron_density_of_states_mass_mₑ": 0.28, "effective_density_of_conduction_states_at_300_K_per_cm3": 3.8e+18, "conduction_bottom_at": "Γ", "distance_to_the_next_conduction_band_eV": 0.36, "hole_mass_mₑ": 1.2, "hole_masses_by_direction_mₑ": {"along c": 0.78, "along a": 0.85, "along b": 21}, "hole_density_of_states_mass_mₑ": 3.3, "effective_density_of_valence_states_at_300_K_per_cm3": 1.5e+20, "valence_top_at": "zone-boundary point k = (0.5, 0.5, 0.5)", "distance_to_the_next_valence_band_eV": 0.15}, "ground_state": {"method": "r²SCAN+rVV10", "program": "dft", "energy_above_hull_meV_per_atom": 35, "magnetic_order": "none"}, "notes_on_the_results": {"notes": ["The remaining notes are on the crystal's structure and ground state.", "At its size, the gap in r²SCAN+rVV10 is typically 20 to 40% too narrow, by our tests, and can be under half the real one."]}, "run_times": {"this_property": ["r²SCAN+rVV10 single point with band energies, 2 runs (8 atoms, 36 k-points): 12 s (bands at 1 k-point) and 26 s (bands at 42 k-points) on 4 vCPUs (Intel Xeon).", "r²SCAN+rVV10 single point with band energies, 5 runs (8 atoms, 36 k-points): from 13 s (bands at 85 k-points) to 28 s (bands at 320 k-points) on 16 vCPUs (Intel Xeon), summing to 2.0 min.", "BoltzTraP2, band interpolation and Boltzmann transport (8 atoms, 5 bands, 595 irreducible k-points): 22 s on 4 vCPUs (AMD EPYC).", "Together these used 37 vCPU-minutes."]}}